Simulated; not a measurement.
{"material": "amorphous SiO₂/largely crystalline HfO₂ with an oxide layer of La", "family": "dipole layers between amorphous silica and largely crystalline hafnia", "design": {"dopant": "La", "codopant": null, "share": 50}, "added_cations_1e14_per_cm2": {"La": 7.26}, "method": "Learned potentials made this structure. NEP89 quenched the two films, and PET-MAD relaxed them, and then, with every mass set to 25 u, melted the middle of the stack at 5000 K, held it at 3200 K for 4.5 ps, cooled it to 1400 K in 9 ps and then to 100 K, and relaxed it. r²SCAN at 500 eV (PAW, Γ point, dipole correction) then relaxed it for up to 12 steps, towards 0.12 eV/Å. Atoms tagged 0 stayed where the potentials put them, and those tagged 2 moved as one body. The undoped stacks' and crystalline oxides' values were calculated beforehand in the DFT code, with the same PAW files. A threshold shift is the vacuum step of a blank, which is the same stack with a layer of HfO₂, less this stack's.", "check_against_measurements": "This method missed its check: for six elements, differences between mean shifts were 0.32 V off, where 0.25 was allowed and predicting no change gives 0.44. That supports a large change's direction, and not its size. The other quantities are unchecked.", "limits": "There is no silicon channel, gate metal or fixed charge, and the layer was put at the interface by hand. The potentials have no explicit long-range electrostatics. PET-MAD's energies favour large dipoles more than r²SCAN's do, so it probably exaggerates differences between layers. The slab's free faces can set its gap. The melt's height is fixed by an assumed volume for each oxide, which the added thickness mostly repeats.", "note": "This is one small glass. Its step scatters from glass to glass by 0.6 to 1.2 V, depending on the layer, so only the mean of many is a prediction. A state's shares are as the DFT code divides it among the atoms, and another division would give other shares.", "zero_of_the_shifts": "The blank only adds HfO₂ to HfO₂, which should shift nothing, yet its vacuum step lies 0.26 ± 0.05 V from that of the stack with no layer, for an unknown cause. So the zero of these shifts is unsure by about that much, and those from the blank were mostly more negative than the measured ones.", "threshold_shift_of_all_cells_V": {"mean": -0.573, "standard_error": 0.06, "cells": 127, "mean_from_the_stack_with_no_layer": -0.309}, "r2SCAN": {"vacuum_step_hafnia_less_silica_eV": -0.457, "slab_gap_eV": 4.088, "highest_filled_state_shares": {"O": 0.95, "Si": 0.0, "Hf": 0.05, "La": 0.0}, "lowest_empty_state_shares": {"O": 0.45, "Si": 0.0, "Hf": 0.55, "La": 0.0}, "threshold_shift_V": -1.218, "largest_force_left_eV_per_angstrom": 0.117, "dopants": {"La": {"effective_coordination_number": 5.07, "oxygen_bond_angstrom": 2.423, "share_of_its_oxygens_on_Si": 0.48, "share_of_its_oxygens_on_Hf": 0.48}}, "Si_O_Si_bridges": 42, "oxygens_on_one_Si": 12, "O_O_bonds": 0}, "structure_from_the_learned_potentials": {"cell_angstrom": [10.5, 10.5, 30.0], "elements": "O O O Si O O O Si Si Si O O O O Si O O O O O O O O O O Si Si O O O Si Si O Si O O Si O O O Si Si Si O Si O O Si O O O O O O O O Si O Si O O Si Si O Si O Si Si O Si O O O Hf O O Hf O O Hf O O O Hf O O Hf Hf Hf O O Hf Hf O O O Hf Hf O O O O O O O Hf O Hf Hf Hf O O O O O O O Hf O O Hf O O Hf O Hf O O O Hf Hf O Hf O O O O O O O O Hf Hf O O O La O La La O La O O La O O La La O O O O La", "tags": "10011101101011011000001010011010111000100000101001110010001011000011011122122111111212222111221121222212211112121222111122112111111121211222212111111111111111111111", "positions_angstrom": [[7.004, 9.346, 12.593], [8.244, 7.063, 5.341], [1.873, 1.411, 7.16], [2.255, 2.694, 11.494], [0.583, 7.022, 12.244], [3.275, 3.683, 10.694], [1.326, 9.439, 7.43], [7.115, 6.301, 10.963], [10.029, 2.738, 9.781], [7.905, 9.722, 8.637], [6.906, 4.949, 11.868], [9.821, 8.393, 6.619], [8.462, 6.978, 11.511], [2.703, 1.051, 11.693], [4.308, 3.884, 6.55], [2.384, 8.82, 12.04], [5.726, 3.218, 10.401], [9.495, 9.501, 8.966], [7.973, 9.884, 5.426], [5.726, 4.216, 5.826], [7.394, 2.097, 5.694], [3.8, 10.243, 7.655], [0.4, 2.69, 20.781], [7.485, 3.846, 7.743], [7.3, 5.862, 9.414], [7.238, 3.66, 6.13], [0.405, 1.994, 6.91], [7.258, 2.27, 12.431], [5.94, 7.444, 11.033], [1.698, 5.361, 7.896], [6.853, 6.238, 15.386], [2.68, 9.256, 8.277], [0.954, 2.709, 10.502], [3.1, 10.04, 11.21], [9.004, 1.798, 10.599], [7.784, 0.582, 7.756], [1.443, 4.853, 6.366], [3.001, 4.612, 5.855], [1.954, 3.216, 12.957], [8.394, 4.509, 5.351], [8.338, 4.94, 8.601], [3.43, 1.327, 7.55], [1.965, 6.646, 8.836], [0.536, 7.417, 8.892], [6.146, 9.045, 11.24], [4.382, 4.26, 8.153], [9.376, 4.241, 9.657], [0.031, 8.687, 8.022], [7.431, 8.528, 7.598], [2.4, 9.805, 9.763], [7.605, 4.997, 14.672], [1.953, 3.248, 15.91], [0.649, 3.451, 6.273], [0.347, 5.81, 5.562], [7.115, 9.644, 10.039], [4.195, 2.248, 6.462], [9.213, 5.822, 5.878], [9.158, 5.789, 7.504], [6.165, 3.456, 11.988], [9.852, 1.128, 6.03], [4.716, 9.808, 11.215], [7.536, 8.929, 14.134], [8.248, 0.815, 6.202], [3.086, 7.684, 8.217], [8.273, 8.459, 6.183], [10.147, 2.132, 8.305], [2.176, 7.114, 11.946], [4.35, 3.333, 9.539], [3.798, 1.894, 9.022], [8.845, 1.881, 12.238], [2.397, 6.514, 10.4], [3.049, 6.397, 13.05], [9.198, 1.075, 22.383], [5.275, 9.911, 23.084], [5.1, 6.2, 20.719], [4.001, 2.769, 24.281], [5.474, 6.232, 22.771], [5.066, 0.648, 18.38], [9.649, 7.966, 21.98], [3.748, 4.655, 20.143], [7.742, 9.635, 17.925], [9.796, 5.852, 20.706], [5.389, 5.965, 16.085], [2.894, 7.794, 24.028], [10.342, 8.131, 18.733], [1.106, 4.445, 22.588], [5.368, 2.698, 22.741], [7.828, 1.032, 23.919], [0.437, 6.441, 22.571], [2.128, 0.569, 17.673], [9.011, 3.643, 19.362], [6.456, 9.985, 19.423], [2.654, 4.448, 23.89], [3.455, 9.749, 24.476], [8.794, 3.773, 22.041], [7.461, 6.678, 21.788], [0.036, 2.643, 22.848], [0.704, 9.971, 18.538], [6.073, 8.18, 23.573], [6.923, 6.019, 24.268], [3.86, 4.352, 22.245], [6.388, 4.417, 22.364], [2.402, 3.56, 18.957], [8.788, 9.553, 23.881], [1.2, 8.389, 23.118], [0.614, 4.546, 19.683], [7.294, 1.405, 19.751], [8.633, 0.428, 16.673], [7.811, 4.947, 20.536], [8.049, 7.653, 23.442], [5.326, 8.255, 18.557], [9.197, 2.702, 24.401], [4.004, 5.974, 18.568], [1.523, 2.778, 24.453], [1.624, 6.203, 24.332], [1.178, 0.786, 22.913], [5.152, 9.359, 20.893], [5.934, 6.278, 18.082], [7.629, 6.611, 19.266], [0.161, 5.209, 17.899], [10.285, 9.882, 22.32], [3.928, 7.822, 22.37], [2.55, 8.886, 19.102], [5.962, 2.472, 18.626], [6.212, 0.089, 24.659], [2.946, 2.355, 17.292], [2.23, 7.609, 16.094], [7.96, 9.411, 20.687], [6.572, 4.472, 18.837], [3.961, 7.907, 20.151], [9.271, 1.679, 20.115], [9.839, 1.12, 18.327], [7.96, 4.345, 23.766], [4.76, 3.151, 17.077], [6.491, 0.97, 22.354], [2.037, 5.824, 20.587], [9.062, 8.374, 14.026], [6.722, 2.784, 24.249], [9.353, 6.078, 23.778], [3.878, 0.972, 22.405], [4.079, 6.06, 24.29], [8.92, 7.823, 20.054], [2.753, 1.168, 24.052], [0.038, 10.364, 20.421], [7.304, 2.096, 16.985], [3.83, 0.974, 15.705], [9.504, 5.344, 13.121], [6.625, 7.635, 14.544], [9.023, 3.999, 16.782], [0.88, 1.77, 14.388], [9.606, 2.039, 15.682], [3.685, 9.395, 16.965], [4.987, 3.004, 20.368], [0.177, 5.51, 15.037], [5.676, 2.061, 15.074], [5.121, 3.349, 13.181], [7.76, 6.485, 16.725], [10.365, 7.372, 16.432], [2.703, 5.561, 15.138], [7.361, 10.242, 15.081], [10.355, 9.779, 16.604], [9.48, 0.511, 12.816], [9.715, 3.058, 12.901], [9.776, 8.887, 11.833]]}, "structure_after_r2SCAN": {"cell_angstrom": [10.5, 10.5, 30.0], "elements": "O O O Si O O O Si Si Si O O O O Si O O O O O O O O O O Si Si O O O Si Si O Si O O Si O O O Si Si Si O Si O O Si O O O O O O O O Si O Si O O Si Si O Si O Si Si O Si O O O Hf O O Hf O O Hf O O O Hf O O Hf Hf Hf O O Hf Hf O O O Hf Hf O O O O O O O Hf O Hf Hf Hf O O O O O O O Hf O O Hf O O Hf O Hf O O O Hf Hf O Hf O O O O O O O O Hf Hf O O O La O La La O La O O La O O La La O O O O La", "tags": "10011101101011011000001010011010111000100000101001110010001011000011011122122111111212222111221121222212211112121222111122112111111121211222212111111111111111111111", "positions_angstrom": [[6.897, 9.535, 12.432], [8.244, 7.063, 5.341], [1.873, 1.411, 7.16], [2.213, 2.686, 11.503], [0.409, 7.294, 12.085], [3.219, 3.681, 10.675], [1.326, 9.439, 7.43], [7.012, 6.42, 10.846], [10.001, 2.73, 9.785], [7.905, 9.722, 8.637], [6.821, 5.087, 11.772], [9.821, 8.393, 6.619], [8.309, 7.177, 11.398], [2.665, 1.058, 11.653], [4.308, 3.884, 6.55], [2.466, 8.84, 12.062], [5.716, 3.287, 10.32], [9.495, 9.501, 8.966], [7.973, 9.884, 5.426], [5.726, 4.216, 5.826], [7.394, 2.097, 5.694], [3.8, 10.243, 7.655], [-0.165, 3.128, 20.557], [7.485, 3.846, 7.743], [7.279, 5.909, 9.334], [7.238, 3.66, 6.13], [0.405, 1.994, 6.91], [7.191, 2.428, 12.381], [5.805, 7.533, 10.891], [1.698, 5.361, 7.896], [6.471, 6.534, 15.172], [2.68, 9.256, 8.277], [0.925, 2.692, 10.497], [3.048, 10.063, 11.173], [8.964, 1.787, 10.592], [7.784, 0.582, 7.756], [1.443, 4.853, 6.366], [3.001, 4.612, 5.855], [1.913, 3.137, 12.982], [8.394, 4.509, 5.351], [8.338, 4.94, 8.601], [3.43, 1.327, 7.55], [1.965, 6.646, 8.836], [0.536, 7.417, 8.892], [6.045, 9.126, 11.12], [4.382, 4.26, 8.153], [9.353, 4.24, 9.663], [0.031, 8.687, 8.022], [7.431, 8.528, 7.598], [2.319, 9.801, 9.747], [7.312, 5.318, 14.526], [1.425, 3.573, 15.957], [0.649, 3.451, 6.273], [0.347, 5.81, 5.562], [7.086, 9.699, 9.988], [4.195, 2.248, 6.462], [9.213, 5.822, 5.878], [9.158, 5.789, 7.504], [6.119, 3.585, 11.891], [9.852, 1.128, 6.03], [4.661, 9.925, 11.05], [7.227, 9.145, 14.01], [8.248, 0.815, 6.202], [3.086, 7.684, 8.217], [8.273, 8.459, 6.183], [10.147, 2.132, 8.305], [2.031, 7.194, 11.95], [4.306, 3.346, 9.534], [3.798, 1.894, 9.022], [8.778, 2.053, 12.224], [2.348, 6.537, 10.425], [2.67, 6.403, 13.162], [8.63, 1.566, 22.134], [4.706, 10.402, 22.834], [4.49, 6.712, 20.414], [3.432, 3.26, 24.032], [4.905, 6.723, 22.522], [4.489, 1.157, 18.125], [9.082, 8.457, 21.732], [3.201, 5.123, 19.88], [7.225, 10.058, 17.751], [9.228, 6.338, 20.468], [4.981, 6.264, 15.817], [2.326, 8.286, 23.778], [9.783, 8.565, 18.542], [0.538, 4.936, 22.339], [4.799, 3.19, 22.492], [7.26, 1.523, 23.67], [-0.132, 6.932, 22.322], [1.565, 0.965, 17.413], [8.491, 4.098, 19.129], [5.904, 10.483, 19.175], [2.086, 4.939, 23.641], [2.887, 10.24, 24.227], [8.239, 4.268, 21.8], [6.885, 7.161, 21.544], [-0.533, 3.134, 22.598], [0.162, 10.377, 18.328], [5.505, 8.671, 23.323], [6.354, 6.51, 24.019], [3.292, 4.843, 21.996], [5.82, 4.908, 22.115], [1.83, 3.94, 18.835], [8.22, 10.044, 23.632], [0.631, 8.881, 22.869], [0.061, 5.003, 19.506], [6.74, 1.882, 19.492], [8.161, 0.81, 16.429], [7.286, 5.414, 20.277], [7.481, 8.145, 23.193], [4.734, 8.679, 18.334], [8.628, 3.193, 24.151], [3.517, 6.15, 18.117], [0.955, 3.269, 24.204], [1.056, 6.694, 24.083], [0.61, 1.277, 22.663], [4.584, 9.897, 20.656], [5.433, 6.712, 17.824], [7.049, 7.091, 19.056], [-0.289, 5.635, 17.711], [9.717, 10.373, 22.07], [3.359, 8.313, 22.12], [1.979, 9.346, 18.904], [5.486, 2.97, 18.322], [5.643, 0.58, 24.409], [2.463, 2.72, 17.319], [1.75, 8.0, 15.993], [7.368, 9.914, 20.49], [6.089, 4.924, 18.584], [3.411, 8.451, 19.976], [8.719, 2.12, 19.867], [9.306, 1.558, 18.088], [7.392, 4.836, 23.517], [4.217, 3.52, 16.768], [5.923, 1.462, 22.105], [1.494, 6.306, 20.322], [8.749, 8.572, 14.015], [6.153, 3.275, 24.0], [8.784, 6.569, 23.529], [3.309, 1.464, 22.156], [3.511, 6.551, 24.041], [8.323, 8.32, 19.826], [2.185, 1.659, 23.802], [-0.518, 10.822, 20.184], [6.805, 2.468, 16.709], [3.179, 1.222, 15.377], [9.335, 5.569, 12.996], [6.23, 7.892, 14.276], [8.696, 4.296, 16.496], [0.714, 1.876, 14.48], [9.17, 2.322, 15.44], [3.122, 9.752, 16.726], [4.441, 3.489, 20.054], [-0.208, 5.804, 14.962], [5.12, 2.267, 14.876], [4.978, 3.5, 12.983], [7.292, 6.908, 16.532], [9.862, 7.729, 16.259], [2.389, 5.862, 15.39], [6.956, 10.476, 14.897], [9.871, 10.165, 16.393], [9.39, 0.712, 12.893], [9.637, 3.304, 12.722], [9.553, 9.13, 11.806]]}, "run_times": ["melt and quench of 2 cells with the learned potential PET-MAD, 64 runs (164 atoms): 2,375 to 5,383 s each on 4 vCPUs (AMD EPYC, Intel Xeon).", "r²SCAN relaxation, 128 runs (164 atoms): 133 to 978 s each on 16 vCPUs (AMD EPYC, Intel Xeon).", "HSE06 single point, 4 runs (164 atoms): 462 to 799 s each on 16 vCPUs (AMD EPYC, Intel Xeon)."]}